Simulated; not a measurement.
{"formula": "ZrTe5", "space_group": "Cm", "property": "phonon spectrum", "method": {"name": "harmonic phonons by finite displacements in r²SCAN+rVV10", "program": "Our DFT code for the forces and phonopy 4.13 for the interpolation, with our own scripts for the force constants and sums", "known_error": "In our tests of r²SCAN, 11 of 136 crystals with a measured structure had an imaginary mode, and in 7 crystals whose lowest mode was at 20i to 73i cm⁻¹, VASP's lay within 9 cm⁻¹ of it."}, "notes": ["The force constants are from frozen waves at 6 distinct wavevectors, on a superlattice that is at least 7 Å across.", "The LO–TO splitting is from Born charges and ε∞ found by perturbation theory in our DFT code with r²SCAN.", "The optical frequencies at Γ are without the shift of the longitudinal modes.", "The zone's boundary is listed only where a wave doubles the cell.", "A negative frequency is an imaginary one.", "Wavevectors q are in the reciprocal axes of the conventional cell.", "The values leave out spin–orbit coupling.", "The remaining notes are on the crystal's structure and ground state.", "With spin–orbit coupling a gap in r²SCAN+rVV10 is usually too narrow, so it needn't be nearer the real one than the gap without."], "caution": "Some of these results are doubtful; see the notes after them.", "structure": {"cell": {"a": 13.897, "b": 3.998, "c": 8.904, "beta": 127.44}, "sites": [["Zr", "2a", 0, 0, 0], ["Te", "2a", 0.0572, 0, 0.7295], ["Te", "2a", 0.3664, 0, 0.681], ["Te", "2a", 0.5167, 0, 0.2618], ["Te", "2a", 0.6951, 0, 0.191], ["Te", "2a", 0.7523, 0, 0.9094]], "relaxed_in": "r²SCAN+rVV10", "starting_structure": "a calculated one from the Alexandria database"}, "values": {"has_imaginary_modes": true, "most_imaginary_frequency_cm-1": -18, "most_imaginary_at": "q = (1, 0, 0)", "highest_frequency_cm-1": 227, "optical_frequencies_at_gamma_cm-1": [30, 39, 80, 88, 92, 93, 103, 113, 118, 119, 138, 160, 178, 214, 220], "highest_longitudinal_frequency_at_gamma_cm-1": 223, "frequencies_at_zone_boundary_cm-1": {"q = (1, 0, 0)": [-18, -8, 43, 53, 61, 82, 84, 93, 93, 101, 111, 117, 122, 146, 170, 177, 209, 227], "q = (1, 0, 1/2)": [-17, 4, 34, 51, 58, 82, 84, 92, 95, 106, 108, 117, 125, 146, 170, 177, 209, 226], "q = (0, 0, 1/2)": [14, 20, 31, 34, 39, 81, 88, 91, 92, 107, 111, 113, 119, 138, 161, 178, 215, 221], "q = (1/2, 1/2, 1/2)": [16, 34, 59, 70, 75, 90, 102, 105, 107, 112, 116, 121, 133, 134, 148, 181, 199, 207], "q = (1/2, 1/2, 0)": [22, 35, 62, 71, 75, 90, 102, 106, 107, 111, 114, 121, 133, 135, 148, 181, 198, 206]}, "dispersion_cm-1": {"(ζ, 0, 0)": {"ζ = 0": [0, 0, 0, 30, 43, 83, 88, 93, 95, 105, 113, 119, 122, 138, 167, 178, 214, 221], "ζ = 1/4*": [-3, 2, 16, 34, 44, 84, 86, 94, 94, 106, 114, 117, 122, 140, 167, 178, 214, 222], "ζ = 1/2*": [-12, -4, 29, 44, 49, 83, 84, 92, 95, 107, 112, 115, 122, 144, 168, 177, 212, 224], "ζ = 3/4*": [-17, -8, 39, 51, 57, 83, 83, 92, 94, 104, 111, 117, 122, 146, 169, 177, 210, 226], "ζ = 1": [-18, -8, 43, 53, 61, 82, 84, 93, 93, 101, 111, 117, 122, 146, 170, 177, 209, 227]}, "(0, ζ, 0)": {"ζ = 0": [0, 0, 0, 39, 59, 80, 90, 92, 101, 103, 118, 119, 123, 138, 160, 187, 214, 220], "ζ = 1/4*": [-8, 30, 47, 64, 80, 85, 89, 97, 106, 109, 114, 119, 128, 139, 150, 194, 204, 209], "ζ = 1/2*": [-3, 40, 62, 70, 75, 91, 102, 105, 106, 112, 115, 121, 133, 134, 148, 181, 198, 206], "ζ = 3/4*": [-29, 44, 52, 70, 78, 87, 89, 99, 102, 109, 112, 120, 132, 136, 151, 191, 201, 211], "ζ = 1": [-18, -8, 43, 53, 61, 82, 84, 93, 93, 101, 111, 117, 122, 146, 170, 177, 209, 227]}, "(0, 0, ζ)": {"ζ = 0": [0, 0, 0, 30, 41, 80, 88, 92, 93, 104, 113, 118, 120, 138, 160, 178, 215, 221], "ζ = 1/8*": [5, 8, 13, 30, 41, 80, 88, 92, 93, 104, 113, 117, 120, 138, 160, 178, 215, 221], "ζ = 1/4*": [9, 14, 24, 30, 40, 80, 88, 92, 92, 105, 113, 115, 119, 138, 161, 178, 215, 221], "ζ = 3/8*": [12, 18, 30, 32, 40, 80, 88, 92, 92, 106, 113, 113, 119, 138, 161, 178, 215, 221], "ζ = 1/2": [14, 20, 31, 34, 39, 81, 88, 91, 92, 107, 111, 113, 119, 138, 161, 178, 215, 221]}}, "density_of_states": {"bin_width_cm-1": 20, "percent_of_modes": [2, 5, 8, 8, 15, 23, 11, 5, 2, 6, 9, 1], "percent_imaginary": 3.8}, "mean_frequency_cm-1": null, "zero_point_energy_meV_per_atom": null, "vibrational_entropy_J_per_K_mol_atoms": null, "isochoric_heat_capacity_J_per_K_mol_atoms": null}, "measured": ["Measured on ZrTe5 (Cmcm): highest zone-centre phonon 235 cm⁻¹ (film, Raman)."], "ground_state": {"method": "r²SCAN+rVV10", "program": "our DFT code", "energy_above_hull_meV_per_atom": 41, "magnetic_order": "none"}, "notes_on_the_results": {"notes": ["There are imaginary modes at 2 of the 6 wavevectors that were calculated. The lowest calculated mode is 18i cm⁻¹ at the zone-boundary point q = (1, 0, 0). It has 94% of its kinetic energy on Te, and moves the atoms mostly along b. Te moves furthest. So the crystal would probably distort at 0 K, unless zero-point motion prevents it. Heat can make such a structure stable, which harmonic phonons can't show. The interpolation between the waves goes down to 29i cm⁻¹, which may be its own error.", "The sums over the modes don't count as values, since they need every mode to be real. With every imaginary mode, which is 3.8% of all, taken as a real one of the same size, the sums over the zone give a mean frequency of 109 cm⁻¹, a zero-point energy of 20.4 meV per atom, and at 298 K an entropy of 45.8 and a heat capacity of 24.2 J/(K·mol of atoms). The lowest gap in the spectrum runs from 170 to 177 cm⁻¹.", "The dispersion's lines are in the reciprocal axes of the conventional cell, and run from Γ up to the wave that doubles the primitive cell. A point with * is interpolated, which is least sure for the lowest branches, and can make a real mode imaginary. At ζ = 0 the longitudinal modes have their shift for that direction. On a superlattice under 10 Å across, a low mode with * can be off by half or more, as one was in our test of HfVGe. A mode with * that lies below the lowest calculated one may be the interpolation's own error. Here the interpolation may well make the lowest modes too soft.", "The remaining notes are on the crystal's structure and ground state.", "The crystal lies 41 meV per atom above another structure of this formula, one from the Materials Project in space group Cmcm.", "In r²SCAN+rVV10, a gap as narrow as this crystal's is often half the real one, or less."]}, "run_times": {"this_property": ["Our DFT code, r²SCAN+rVV10 single point (6 atoms, 320 k-points): 33 s on 4 vCPUs (AMD EPYC).", "Our DFT code, r²SCAN+rVV10 single point, 96 runs: from 8 s (6 atoms, 320 k-points) to 35 s (12 atoms, 160 k-points) on 16 vCPUs (AMD EPYC), summing to 35 min.", "Our DFT code, r²SCAN DFPT permittivity and Born charges with their ground state (6 atoms, 225 k-points, 450-point k-mesh for the density and further k-points of its own for the field's response): 77 s on 16 vCPUs (AMD EPYC).", "phonopy, phonon spectrum and thermal properties from given force constants (6 atoms): 2 s on 4 vCPUs (AMD EPYC).", "phonopy, phonon density of states from given force constants (6 atoms): 2 s on 4 vCPUs (AMD EPYC).", "phonopy, phonon dispersion from given force constants (6 atoms): 2 s on 4 vCPUs (AMD EPYC).", "Together these used 9.7 vCPU-hours."]}}